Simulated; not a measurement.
{"formula": "Tl3PS4", "space_group": "Pnma", "property": "relaxed structure and ground state", "method": {"name": "optB88-vdW", "program": "VASP 6.6.1", "in_general": "The crystal is relaxed with density functional theory in VASP, a plane-wave PAW code, using optB88-vdW, a nonlocal van der Waals functional, with spin. DFT starts from a learned potential's guess (PET-MAD or PET-OMat) where that lies near the starting structure, and from the starting structure too where the guess goes far. A few collinear magnetic orders are tried wherever a moment survives, and the relaxation keeps the starting symmetry unless such an order lowers it. All this is at 0 K, for perfectly ordered crystals, without zero-point energy, spin–orbit coupling or a Hubbard U. VASP gives the energies, forces and stresses, and our own optimiser moves the atoms and the cell, with the stress corrected for the finite cutoff.", "caveats": ["Spin–orbit coupling, which is left out, may narrow this gap. In our tests on 202 insulators with thallium, pooled over methods from PBE and r²SCAN to hybrids and G₀W₀, it took 0.15 eV off the gap in the median, and up to 1.0."]}, "structure": {"cell": {"a": 8.872, "b": 10.889, "c": 9.094}, "sites": [["Tl", "4c", 0.1188, 0.25, 0.1081], ["Tl", "8d", 0.0583, 0.5487, 0.3032], ["P", "4c", 0.223, 0.25, 0.5263], ["S", "4c", 0.009, 0.25, 0.4354], ["S", "4c", 0.1986, 0.25, 0.7552], ["S", "8d", 0.1601, 0.5939, 0.9653]], "relaxed_in": "optB88-vdW", "starting_structure": "a measured one from the Crystallography Open Database", "before_relaxation": {"space_group": "Pnma", "cell": {"a": 8.733, "b": 10.849, "c": 8.959}, "sites": [["Tl", "4c", 0.1219, 0.25, 0.1115], ["Tl", "8d", 0.0551, 0.5488, 0.3029], ["P", "4c", 0.224, 0.25, 0.527], ["S", "4c", 0.011, 0.25, 0.438], ["S", "4c", 0.202, 0.25, 0.755], ["S", "8d", 0.16, 0.5964, 0.965]]}}, "values": {"volume_Å3_per_atom": 27.45, "density_g_per_cm3": 5.84, "formation_energy_eV_per_atom": -0.468, "band_gap_eV": 1.96, "least_direct_gap_eV": 1.96, "magnetic_order": "none"}, "measured": ["Measured at an unlisted temperature: a = 8.733 Å, b = 10.849 Å and c = 8.959 Å (Bulletin de la Societe Chimique de France, page 429, 1981; COD 1530880). The relaxed volume is 3.5% larger. In the measured cell, the relaxed fractional coordinates put every atom within 0.05 Å of its measured place."], "notes_on_the_results": {"notes": ["Relaxed Tl₃PS₄: space group Pnma, 32 atoms in the primitive cell, 27.45 Å³ per atom, 5.84 g/cm³", "Neighbours: Tl1 has 5 S at 3.08 to 3.48 Å and 2 Tl at 3.74 Å [2 more S at 3.98 Å]. Tl2 has 7 S at 3.11 to 3.49 Å and 1 Tl at 3.74 Å [1 more S at 4.14 Å]. P has 4 S (3 at 2.07 and 1 at 2.09 Å). S1 has 1 P at 2.07 Å and 6 Tl at 3.13 to 3.49 Å. S2 has 1 P at 2.09 Å and 5 Tl (2 at 3.11, 2 at 3.21 and 1 at 3.29 Å). S3 has 1 P at 2.07 Å and 4 Tl at 3.08 to 3.48 Å. The shortest Tl–P distance is 3.67 Å.", "Formation energy: −0.468 eV per atom, from hcp Tl (space group P6_3/mmc), black P (space group Cmce; measured enthalpies usually start from red P or else from white P, which lies higher) and orthorhombic S₈ (space group Fddd).", "Magnetism: no moments survive from a start with parallel spins.", "Band gap (optB88-vdW): 1.96 eV, direct, at a point near k = (0, 0, 0.11). The conduction bands are as low at a point near k = (0, 0.17, 0), to within 0.01 eV. Spin–orbit coupling, which is left out, may narrow this gap. In our tests on 202 insulators with thallium, pooled over methods from PBE and r²SCAN to hybrids and G₀W₀, it took 0.15 eV off the gap in the median, and up to 1.0. Here k is in the reciprocal axes of the conventional cell."]}, "run_times": {"this_calculation": ["The learned potential PET-MAD, first guess at the structure, which DFT may not use (32 atoms): 10 s on 4 vCPUs (Intel Xeon).", "VASP, optB88-vdW single point (32 atoms, 8 k-points, spin-polarised, light settings): 5.3 min on 32 vCPUs (AMD EPYC).", "The learned potential PET-OMat, finite-difference Hessian to precondition DFT's relaxation, 2 runs (32 atoms): 9 to 12 s each on 4 vCPUs (Intel Xeon).", "VASP, optB88-vdW relaxation, 2 runs (32 atoms): 14 min (36 k-points, 3 steps) and 22 min (8 k-points, 5 steps) on 32 vCPUs (AMD EPYC).", "VASP, optB88-vdW single point with band energies (32 atoms, 3×3×3 k-mesh, bands at 64 k-points): 14 min on 32 vCPUs (AMD EPYC).", "Together these used 29 vCPU-hours."]}}